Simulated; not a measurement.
{"formula": "Li2BeH4", "space_group": "P2_1/c", "property": "Seebeck coefficient against doping and temperature", "of": {"carriers": "electrons"}, "method": {"name": "Boltzmann equation at a constant relaxation time, on r²SCAN's bands with spin–orbit coupling", "program": "The DFT code and BoltzTraP2 26.3.1", "known_error": "In our only tests with gaps over 1 eV in r²SCAN, on three oxides and TiCoSb, whose gaps reach 2.2 eV, it fell short of all 14 measured coefficients, typically by a third. Our checks add no k-points between the lines that a note describes, so a value can occasionally be off by several times what they show, above all where many bands cross near an edge, as in a supercell."}, "notes": ["Each mass is that of one parabolic band with as many electrons and the same conductivity or Seebeck coefficient.", "The values without an axis are for grains of all orientations side by side. In so low a symmetry the axes are the conductivity's principal ones, which are found anew at each doping and temperature.", "While one sign of carrier conducts, the coefficient depends on how the relaxation time changes with energy, and not on its length. The second set of values has scattering in proportion to the density of states, which in doped crystals missed measurements by more, nearly always falling short, and sometimes had the wrong sign.", "The highest power factor is sought among the dopings of 10¹⁷ to 10²¹ per cm³ that give the coefficient the carriers' own sign, and leave the Fermi level within 0.5 eV of the gap.", "Doping only moves the Fermi level in the static crystal's bands, which is crude at 10²¹ per cm³. Phonon drag and polarons are left out, and whether the crystal can be so doped or so heated isn't calculated.", "The remaining notes are on the crystal's structure and ground state.", "The gap in r²SCAN is typically 20 to 30% too narrow, by our tests."], "caution": "The crystal's structure or ground state is in some doubt; see the notes after the results.", "structure": {"cell": {"a": 6.959, "b": 8.258, "c": 8.187, "beta": 92.92}, "sites": [["Li", "4e", 0.0807, 0.073, 0.2943], ["Li", "4e", 0.1822, 0.0749, 0.9414], ["Li", "4e", 0.3422, 0.0902, 0.5906], ["Li", "4e", 0.379, 0.7151, 0.5888], ["Be", "4e", 0.0158, 0.7068, 0.9349], ["Be", "4e", 0.4663, 0.0696, 0.2001], ["H", "4e", 0.0395, 0.1302, 0.7165], ["H", "4e", 0.0517, 0.6248, 0.4093], ["H", "4e", 0.1509, 0.2032, 0.4703], ["H", "4e", 0.1678, 0.6277, 0.027], ["H", "4e", 0.2824, 0.4954, 0.6504], ["H", "4e", 0.4014, 0.0585, 0.8259], ["H", "4e", 0.4733, 0.0921, 0.374], ["H", "4e", 0.4868, 0.717, 0.3781]], "relaxed_in": "r²SCAN", "starting_structure": "a measured one, of the deuterated compound, from the Crystallography Open Database"}, "values": {"net_doping_per_cm3": [1e+18, 1e+19, 1e+20, 1e+21], "seebeck_coefficient_microvolt_per_K": {"300 K": [-452, -259, -99, -27], "600 K": [-550, -353, -172, -55], "900 K": [-612, -415, -226, -85]}, "seebeck_coefficient_with_scattering_by_density_of_states_microvolt_per_K": {"300 K": [-400, -209, -57, 24], "600 K": [-488, -291, -112, 20], "900 K": [-541, -343, -154, 1]}, "seebeck_coefficient_by_axis_microvolt_per_K": {"best conducting": {"300 K": [-456, -262, -102, -23], "600 K": [-554, -358, -176, -44], "900 K": [-612, -415, -225, -67]}, "second": {"300 K": [-450, -256, -96, -28], "600 K": [-544, -347, -165, -62], "900 K": [-607, -410, -222, -97]}, "third": {"300 K": [-447, -253, -94, -38], "600 K": [-546, -350, -172, -78], "900 K": [-619, -422, -237, -113]}}, "conductivity_over_relaxation_time_1e18_per_ohm_m_s": {"300 K": [0.04, 0.39, 3.6, 23], "600 K": [0.036, 0.35, 3.3, 21], "900 K": [0.03, 0.3, 2.9, 18]}, "conductivity_over_relaxation_time_by_axis_1e18_per_ohm_m_s": {"best conducting": {"300 K": [0.061, 0.61, 5.8, 40], "600 K": [0.057, 0.57, 5.4, 34], "900 K": [0.049, 0.49, 4.6, 29]}, "second": {"300 K": [0.035, 0.35, 3.2, 16], "600 K": [0.031, 0.31, 2.8, 16], "900 K": [0.026, 0.25, 2.4, 15]}, "third": {"300 K": [0.023, 0.22, 2.0, 13], "600 K": [0.02, 0.19, 1.8, 12], "900 K": [0.017, 0.17, 1.6, 11]}}, "fermi_level_above_the_conduction_band_bottom_eV": {"300 K": [-0.07, -0.01, 0.1, 0.35], "600 K": [-0.2, -0.08, 0.07, 0.33], "900 K": [-0.36, -0.18, 0.02, 0.3]}, "conductivity_mass_in_electron_masses": {"300 K": [0.71, 0.71, 0.77, 1.2], "600 K": [0.79, 0.79, 0.85, 1.3], "900 K": [0.93, 0.93, 0.99, 1.5]}, "seebeck_mass_in_electron_masses": {"300 K": [0.73, 0.73, 0.77, 0.91], "600 K": [0.77, 0.78, 0.81, 0.93], "900 K": [0.84, 0.84, 0.86, 0.99]}, "highest_power_factor_over_relaxation_time_1e10_W_per_m_K2_s": {"300 K": 3.7, "600 K": 10, "900 K": 17}, "doping_at_that_power_factor_per_cm3": {"300 K": 6e+19, "600 K": 2e+20, "900 K": 3e+20}, "seebeck_coefficient_at_that_power_factor_microvolt_per_K": {"300 K": -129, "600 K": -135, "900 K": -151}, "gap_of_these_bands_eV": 5.07}, "ground_state": {"method": "r²SCAN", "program": "dft", "energy_above_hull_meV_per_atom": 0, "magnetic_order": "none"}, "notes_on_the_results": {"notes": ["The bands have a gap of 5.07 eV, against a gap of 5.07 eV without spin–orbit coupling.", "Within 0.3 eV of their bottom, the conduction bands have minima at Γ (one valley).", "The sums count the calculated bands' states within 1.2 eV of the band edges, with BoltzTraP2's limit on the Fermi function's argument (fd._FD_XMAX) set to 60. For the second set, our script finds the mean squared velocity at each energy in bins of 0.005 meV, on up to eight randomly shifted k-meshes.", "BoltzTraP2 interpolated the bands from 473 k-points that symmetry leaves distinct, and misses further points near the edges by about 2 meV. The crystal's lattice planes lie up to 8.3 Å apart, so each k-point near a band edge was put on a line of 12 across the zone, at right angles to those planes. As a check, the sums were repeated with lines of half as many, and with a Fourier series that is smoother from one line to the next, each time with other random shifts. That changes the given tables of Seebeck coefficients and conductivities by 4% or less, with a coefficient's size taken as at least 86 μV/K and at most 500.", "The remaining notes are on the crystal's structure and ground state.", "Learned potentials relaxed some other structures of this formula and put them higher, and DFT didn't calculate them, so one may still be lower."]}, "run_times": {"this_property": ["r²SCAN+SOC single point with band energies, 3 runs (56 atoms, 24 k-points): from 12 s (bands at 32 k-points) to 52 s (bands at 137 k-points) on 16 vCPUs, summing to 79 s.", "r²SCAN+SOC single point with band energies, 2 runs (56 atoms, 24 k-points, bands at 151 k-points): 82 s to 3.1 min each on 16 vCPUs (Intel Xeon).", "BoltzTraP2, band interpolation and Boltzmann transport, 3 runs (56 atoms, 21 bands): from 13 s (298 irreducible k-points) to 16 s (473 irreducible k-points) on 4 vCPUs (AMD EPYC), summing to 43 s.", "BoltzTraP2, band interpolation and search for valleys (56 atoms, 21 bands, 177 irreducible k-points): 3 s on 4 vCPUs (AMD EPYC).", "Together these used 96 vCPU-minutes."]}}